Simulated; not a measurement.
{"formula": "CaPtO3", "space_group": "Cmcm", "property": "relaxed structure and ground state", "method": {"name": "rVV10", "program": "VASP 6.6.1", "in_general": "The crystal is relaxed with density functional theory in VASP, a plane-wave PAW code, using rVV10, a nonlocal van der Waals functional, with spin. DFT starts from a learned potential's guess (PET-MAD or PET-OMat) where that lies near the starting structure, and from the starting structure too where the guess goes far. A few collinear magnetic orders are tried wherever a moment survives, and the relaxation keeps the starting symmetry unless such an order lowers it. All this is at 0 K, for perfectly ordered crystals, without zero-point energy, spin–orbit coupling or a Hubbard U. VASP gives the energies, forces and stresses, and our own optimiser moves the atoms and the cell, with the stress corrected for the finite cutoff."}, "structure": {"cell": {"a": 3.198, "b": 9.982, "c": 7.449}, "sites": [["Ca", "4c", 0, 0.2502, 0.25], ["Pt", "4a", 0, 0, 0], ["O", "4c", 0, 0.9144, 0.25], ["O", "8f", 0, 0.37, 0.5476]], "relaxed_in": "rVV10", "starting_structure": "a measured one from the Crystallography Open Database", "before_relaxation": {"space_group": "Cmcm", "cell": {"a": 3.126, "b": 9.92, "c": 7.351}, "sites": [["Ca", "4c", 0, 0.25, 0.25], ["Pt", "4a", 0, 0, 0], ["O", "4c", 0, 0.9253, 0.25], ["O", "8f", 0, 0.377, 0.5451]]}}, "values": {"volume_Å3_per_atom": 11.89, "density_g_per_cm3": 7.91, "formation_energy_eV_per_atom": -1.809, "band_gap_eV": 1.16, "least_direct_gap_eV": 1.27, "magnetic_order": "none"}, "measured": ["Measured at an unlisted temperature: a = 3.126 Å, b = 9.920 Å and c = 7.351 Å (Ohgushi et al., Physics and Chemistry of Minerals, 2008; COD 9010961). That crystal was made under high pressure. The relaxed volume is 4.3% larger. In the measured cell, the relaxed fractional coordinates put every atom within 0.11 Å of its measured place."], "notes_on_the_results": {"notes": ["Relaxed CaPtO₃: space group Cmcm, 10 atoms in the primitive cell, 11.89 Å³ per atom, 7.91 g/cm³", "Neighbours: Ca has 8 O (2 at 2.29, 4 at 2.50 and 2 at 2.52 Å). Pt has 6 O (2 at 2.05 and 4 at 2.09 Å) [PtO₆ octahedron, angles 80 to 100°]. O1 has 2 Pt at 2.05 Å (131° apart) and 2 Ca at 2.29 Å. O2 has 2 Pt at 2.09 Å (100° apart) and 3 Ca (2 at 2.50 and 1 at 2.52 Å). The shortest Ca–Pt distance is 3.12 Å, Ca–Ca 3.20 Å and Pt–Pt 3.20 Å.", "Formation energy: −1.809 eV per atom, from fcc Ca (space group Fm-3m), fcc Pt (space group Fm-3m) and O₂ molecules.", "Magnetism: no moments survive from a start with parallel spins.", "Band gap (rVV10): 1.16 eV, indirect, from a point near k = (0, 0.44, 0) to a point near k = (0.34, 1, 0.32). The least direct gap is 1.27 eV, at a point near k = (0.36, 1, 0). Here k is in the reciprocal axes of the conventional cell."]}, "run_times": {"this_calculation": ["VASP, rVV10 single point, 2 runs (10 atoms): 48 s (48 k-points, spin-polarised, light settings) and 70 s (160 k-points) on 16 vCPUs.", "The learned potential PET-OMat, finite-difference Hessian to precondition DFT's relaxation (10 atoms): 7 s on 4 vCPUs (Intel Xeon).", "VASP, rVV10 relaxation (10 atoms, 48 k-points, 3 steps): 87 s on 16 vCPUs (Intel Xeon).", "VASP, rVV10 single point with band energies (10 atoms, 96 k-points, bands at 132 k-points): 1.7 min on 16 vCPUs (Intel Xeon).", "Together these used 83 vCPU-minutes."]}}